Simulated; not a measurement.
{"material": "amorphous Zr₂Al₂O₇", "defect": "Pb in place of Al", "method": "These results are calculated by density functional theory, in the hybrid HSE06 unless a key names another functional. The film is modelled by 6 periodic cells, with no surface, which were chosen from 8 for a low energy and a wide gap. First the learned potential PET-MAD-S 1.6 quenched them from the melt at about 60 K/ps, with springs to keep hot anions from pairing. r²SCAN then aged each by keeping whichever of over 100 local disturbances lowered it, and r²SCAN+rVV10 relaxed it to zero stress. Plain r²SCAN then relaxed its atoms once more. Each site is a random Al atom of a cell. The film only relaxes about the defect, and isn't melted or annealed with it, so an impurity that was there during growth may be bonded otherwise. Our plane-wave PAW DFT code relaxed each charge at fixed volume and spin, first in r²SCAN (500 eV) from distorted starts and from the neighbouring charges' structures, and then in HSE06 (450 eV) from the best of those, at Γ. Spin–orbit coupling and zero-point motion are left out. Charged cells have Kumagai and Oba's correction, and vertical levels that of Gake et al., both in our own code, with the film's dielectric constants from perturbation theory in r²SCAN, at Γ in one to three of its cells.", "known_error": "In our tests, mostly on vacancies, H and main-group guests in oxides and nitrides, a site's thermodynamic level in HSE06 moved by 0.05 eV in VASP at the same structures (root mean square), by 0.2 in a cell four times as large, and by 0.2 with 60% more starts, which moved a mean of six sites by 0.1. Most hardly moved, and a few by 1 eV or more. Those starts moved HSE06's vertical levels by 0.4 eV, and formation energies in both HSE06 and r²SCAN by 0.2, apart from two sites in Si₃N₄. Where we compared them, HSE06's gaps of such cells lay from about 1.5 eV under measured ones (SiO₂ and AlN) to about 1 over (Nb₂O₅), so whether a level near an edge is in a real film's gap isn't settled.", "check_against_measurements": "In HSE06, eleven vertical levels in amorphous oxides were 0.9 eV from measured absorption, photoemission and detrapping energies (root mean square), which misses our bar of 0.6, though an absorption also has the attraction that these leave out. The error in a change was 1.2 eV, against 2.1 for predicting none. HSE06's thermodynamic levels in two silicate glasses failed against redox potentials in melts: under 80% of pairs were in order, and changes were worse than predicting none. A melt compensates each charge and these cells don't, and the errors follow the defect's charge, by about 1 eV for each unit.", "definitions": "A level is the Fermi level at which two relaxed charges are equal in energy, whatever barrier lies between them. A vertical level keeps the atoms of its first charge, and has no attraction between electron and hole. Each method's edges are its own highest filled and lowest empty levels of the same cell with nothing added. They can be tail states, and they and the film's own traps can lie on the miscoordinated atoms that a fast quench leaves. U is the level at which a charge gains an electron less that at which it loses one. It is given only at sites where every carrier is on or beside the defect, and the spin on the Pb changes in both steps with no bond between anions made or broken, so its mean needn't be the difference of the mean levels. A carrier counts as spread if under about half of it lies in a sphere of 15 atoms' volume. So small a cell can't hold a shallow, hydrogen-like state. A state with no unpaired electron is spin-restricted. Each method has its own state of each charge, which is the lowest that it found, except that one with a spread carrier has to be 0.7 eV lower to count, and one with a carrier trapped elsewhere 0.5 eV. Charges that weren't tried can be lower, as the film itself can trap further carriers. A bond is any contact within 0.45 Å of the covalent radii's sum that no third atom bridges at over 80°. Formation energies have the Fermi level at the method's own valence edge, and exchange atoms with fcc Pb and fcc Al. They leave out what the glass itself gained, where undoing the defect shows a gain. If the Pb held all the change, its formal valence would be the charge plus 3. An atom's spin or share is that in its Voronoi cell.", "charges_tried": ["+1", "0", "−1"], "site": "6 of 6", "place_angstrom": [9.02, 8.22, 4.74], "bonds_of_the_Al_that_was_there_in_r2scan": "O at 1.75, O at 1.75, O at 1.76, O at 1.81 Å", "the_host_cells_atoms_by_number_of_bonds_in_r2scan": {"Al": {"4": 12, "5": 7, "6": 1}, "O": {"2": 2, "3": 62, "4": 5, "5": 1}, "Zr": {"5": 2, "6": 11, "7": 6, "8": 1}}, "structure_before_relaxing_made_from_the_r2scan_host": {"lattice_angstrom": [[11.048, -0.117, -0.36], [-0.117, 11.041, 0.111], [-0.36, 0.111, 11.042]], "positions_angstrom": {"Al1": [2.65, 10.62, 2.35], "Al2": [5.67, 11.03, 6.75], "Al3": [3.94, 6.44, 6.28], "Al4": [9.62, 8.71, 8.34], "Al5": [8.91, 4.61, 0.63], "Al6": [7.13, 10.67, 3.68], "Al7": [0.46, 10.47, 6.82], "Al8": [2.37, 8.99, 0.42], "Al9": [9.7, 0.18, 9.19], "Al10": [9.42, 9.19, 0.56], "Al11": [5.94, 4.72, 7.82], "Al12": [8.61, 5.56, 3.72], "Al13": [2.95, 0.6, 6.79], "Al14": [5.96, 3.73, -0.02], "Al15": [3.17, 3.67, 6.39], "Al16": [4.29, 1.49, 4.34], "Al17": [1.43, 1.29, 10.84], "Al18": [8.94, 4.15, 6.28], "Al19": [6.25, 3.6, 3.49], "O20": [9.26, 1.82, 7.86], "O21": [4.35, 4.64, -0.03], "O22": [7.74, 8.59, 0.64], "O23": [0.22, 1.42, 3.34], "O24": [2.82, 5.28, 5.41], "O25": [0.23, 1.05, 9.61], "O26": [1.49, 5.88, 9.6], "O27": [1.78, 10.68, 0.77], "O28": [10.72, 8.59, 4.51], "O29": [8.55, 9.6, 3.78], "O30": [1.68, 7.55, 1.0], "O31": [3.62, 2.22, 7.44], "O32": [5.72, 3.59, 1.79], "O33": [7.41, 3.96, 7.15], "O34": [0.45, 3.9, 3.93], "O35": [10.13, 4.37, 7.55], "O36": [9.65, 5.37, 5.15], "O37": [1.59, 2.4, 1.07], "O38": [5.91, 9.32, 3.54], "O39": [2.02, 10.0, 6.14], "O40": [4.87, 10.57, 10.47], "O41": [3.09, 2.7, 4.82], "O42": [5.23, 8.0, 10.44], "O43": [5.68, 3.58, 9.15], "O44": [5.26, 7.21, 1.98], "O45": [4.41, 4.82, 7.06], "O46": [6.75, -0.06, 1.81], "O47": [1.39, 3.78, 6.79], "O48": [5.86, 2.08, 4.12], "O49": [8.96, 2.95, 1.48], "O50": [6.36, 1.15, 7.88], "O51": [6.65, 2.02, -0.24], "O52": [7.15, 5.06, 0.29], "O53": [8.7, 8.13, 6.46], "O54": [7.9, 3.97, 3.88], "O55": [1.0, 6.65, 3.8], "O56": [8.74, 3.92, 9.99], "O57": [5.43, 5.19, 3.74], "O58": [5.74, 6.82, 6.0], "O59": [4.36, 0.34, 5.65], "O60": [9.51, 10.76, 1.37], "O61": [3.49, 7.51, 7.73], "O62": [1.48, 9.86, 3.4], "O63": [1.16, 7.09, 6.46], "O64": [2.97, 2.02, 10.27], "O65": [9.52, 2.61, 5.52], "O66": [2.39, 8.85, 9.79], "O67": [6.97, 10.97, 5.52], "O68": [7.81, 7.06, 4.05], "O69": [10.34, 8.38, 1.8], "O70": [2.74, 4.47, 2.14], "O71": [0.64, 3.54, 9.71], "O72": [1.23, 1.02, 7.15], "O73": [7.97, 8.18, 8.98], "O74": [3.69, 7.66, 4.8], "O75": [0.21, 9.27, 8.04], "O76": [6.46, 6.23, 8.55], "O77": [0.48, 5.0, 0.7], "O78": [8.52, 1.05, 3.35], "O79": [5.72, 9.39, 7.47], "O80": [10.39, -0.08, 5.23], "O81": [10.4, 7.07, 8.55], "O82": [3.71, 9.41, 1.6], "O83": [3.69, 10.89, 8.27], "O84": [8.41, 0.96, 10.11], "O85": [9.07, 6.34, 10.84], "O86": [3.33, 1.05, 2.92], "O87": [9.8, 9.58, 10.03], "O88": [9.45, 5.4, 2.22], "O89": [9.04, 10.43, 7.76], "Zr90": [1.86, 2.72, 3.06], "Zr91": [5.63, 7.43, 3.99], "Zr92": [5.73, 9.27, 1.1], "Zr93": [1.75, 8.39, 4.85], "Zr94": [8.14, 1.14, 1.0], "Zr95": [4.26, 9.05, 9.01], "Zr96": [6.95, 7.81, 7.28], "Zr97": [9.71, 2.69, 3.41], "Zr98": [2.29, 4.18, 0.01], "Zr99": [0.23, 2.64, 8.04], "Zr100": [0.19, 6.7, 1.95], "Zr101": [4.57, 1.44, 9.24], "Zr102": [10.38, 5.26, 9.42], "Zr103": [4.54, 5.3, 1.92], "Zr104": [7.62, 2.53, 8.98], "Zr105": [0.82, 5.32, 5.46], "Zr106": [10.43, 10.3, 3.2], "Zr107": [8.82, 0.69, 6.12], "Zr108": [1.4, 7.54, 8.45], "Zr109": [7.1, 7.05, 10.41], "Pb110": [9.02, 8.22, 4.74]}}, "gap_in_hse06_ev": 5.43, "gap_in_r2scan_ev": 4.22, "levels": [{"charges": "+1/0", "above_valence_edge_in_hse06_ev": 2.18, "below_conduction_edge_in_hse06_ev": 3.25, "above_valence_edge_in_r2scan_ev": 1.39}, {"charges": "0/−1", "above_valence_edge_in_hse06_ev": 2.09, "below_conduction_edge_in_hse06_ev": 3.34, "above_valence_edge_in_r2scan_ev": 1.37}, {"charges": "+1/−1", "above_valence_edge_in_hse06_ev": 2.14, "below_conduction_edge_in_hse06_ev": 3.29, "above_valence_edge_in_r2scan_ev": 1.38}], "vertical_levels": [{"from_charge": "+1", "to_charge": "0", "above_valence_edge_in_hse06_ev": 3.56, "below_conduction_edge_in_hse06_ev": 1.87}, {"from_charge": "0", "to_charge": "+1", "above_valence_edge_in_hse06_ev": 0.97, "below_conduction_edge_in_hse06_ev": 4.46}, {"from_charge": "0", "to_charge": "−1", "above_valence_edge_in_hse06_ev": 3.34, "below_conduction_edge_in_hse06_ev": 2.1}, {"from_charge": "−1", "to_charge": "0", "above_valence_edge_in_hse06_ev": 0.96, "below_conduction_edge_in_hse06_ev": 4.47}], "u_by_charge_in_hse06_ev": {"0": -0.09}, "states_in_hse06": [{"charge": "+1", "unpaired_electrons": 0, "lowest_of_the_charges_tried_at_fermi_levels": "below 2.14 eV", "formation_energy_in_r2scan_ev": 5.55, "correction_included_in_hse06_ev": 0.32, "bonds_of_the_added_Pb": "O at 2.00, O at 2.03, O at 2.08, O at 2.08, O at 2.42 Å", "unpaired_electrons_tried_in_either_method": [0], "starts": {"HSE06": 1, "r²SCAN": 7}, "largest_force_ev_per_angstrom": 0.026, "relaxed_positions_of_atoms_that_moved_over_0.15_angstrom": {"Al12": [8.47, 5.4, 3.55], "O20": [9.27, 1.97, 7.8], "O28": [10.9, 8.95, 4.79], "O35": [10.29, 4.48, 7.36], "O36": [9.46, 5.49, 5.05], "O53": [8.67, 8.05, 6.63], "O54": [7.84, 3.83, 3.71], "O55": [0.8, 6.74, 3.93], "O65": [9.42, 2.7, 5.42], "O68": [7.63, 6.9, 3.75], "O69": [10.23, 8.25, 1.94], "O80": [10.38, 0.13, 5.23], "O88": [9.5, 5.24, 2.19], "Zr105": [0.78, 5.28, 5.62], "Zr106": [10.43, 10.49, 3.23], "Pb110": [9.22, 7.87, 4.68]}}, {"charge": "0", "unpaired_electrons": 1, "carriers": "on or beside the defect", "formation_energy_in_r2scan_ev": 6.94, "bonds_of_the_added_Pb": "O at 2.11, O at 2.11, O at 2.14, O at 2.26 Å", "atoms_with_most_spin": [{"atom": "Pb110", "spin": 0.34}, {"atom": "O68", "spin": 0.15, "from_the_added_atom_angstrom": 2.3, "bonds": "Al at 1.71, Zr at 2.05, Pb at 2.26 Å"}, {"atom": "O28", "spin": 0.14, "from_the_added_atom_angstrom": 2.1, "bonds": "Al at 1.94, Zr at 2.08, Pb at 2.11, Zr at 2.19 Å"}], "unpaired_electrons_tried_in_either_method": [1], "starts": {"HSE06": 1, "r²SCAN": 12}, "largest_force_ev_per_angstrom": 0.038, "relaxed_positions_of_atoms_that_moved_over_0.15_angstrom": {"Al9": [9.77, 0.08, 9.31], "Al12": [8.46, 5.42, 3.55], "Al19": [6.12, 3.54, 3.4], "O20": [9.27, 1.99, 7.81], "O24": [2.72, 5.33, 5.52], "O28": [11.0, 9.13, 4.84], "O32": [5.57, 3.54, 1.73], "O35": [10.27, 4.46, 7.39], "O36": [9.46, 5.27, 5.04], "O53": [8.67, 8.13, 6.63], "O54": [7.8, 3.84, 3.59], "O55": [0.84, 6.77, 3.95], "O57": [5.3, 5.12, 3.69], "O65": [9.3, 2.64, 5.41], "O68": [7.53, 6.84, 3.76], "O69": [10.29, 8.23, 1.89], "O70": [2.66, 4.59, 2.11], "O78": [8.64, 1.02, 3.22], "O80": [10.35, 0.21, 5.28], "Zr105": [0.75, 5.3, 5.62], "Zr106": [10.42, 10.55, 3.28], "Pb110": [9.35, 7.83, 4.66]}}, {"charge": "−1", "unpaired_electrons": 0, "carriers": "on or beside the defect", "lowest_of_the_charges_tried_at_fermi_levels": "above 2.14 eV", "formation_energy_in_r2scan_ev": 8.32, "correction_included_in_hse06_ev": -0.09, "bonds_of_the_added_Pb": "O at 2.19, O at 2.20, O at 2.22, O at 2.45 Å", "unpaired_electrons_tried_in_either_method": [0, 2], "starts": {"HSE06": 1, "r²SCAN": 19}, "largest_force_ev_per_angstrom": 0.017, "relaxed_positions_of_atoms_that_moved_over_0.15_angstrom": {"Al9": [9.79, 0.06, 9.36], "Al10": [9.46, 9.08, 0.67], "Al12": [8.46, 5.46, 3.51], "Al19": [6.08, 3.58, 3.37], "O20": [9.27, 2.03, 7.8], "O23": [0.25, 1.61, 3.36], "O24": [2.72, 5.33, 5.55], "O28": [11.07, 9.27, 4.84], "O32": [5.49, 3.55, 1.72], "O35": [10.25, 4.47, 7.36], "O36": [9.48, 5.02, 4.93], "O39": [2.16, 9.95, 6.34], "O49": [9.11, 2.91, 1.37], "O50": [6.51, 1.13, 7.78], "O53": [8.67, 8.2, 6.66], "O54": [7.75, 3.89, 3.44], "O55": [0.97, 6.79, 3.94], "O57": [5.2, 5.13, 3.67], "O64": [3.04, 1.85, 10.21], "O65": [9.12, 2.56, 5.39], "O68": [7.43, 6.78, 3.74], "O69": [10.34, 8.15, 1.83], "O70": [2.6, 4.66, 2.08], "O78": [8.69, 1.04, 3.2], "O80": [10.3, 0.26, 5.4], "O83": [3.93, 10.9, 8.19], "O89": [9.0, 10.52, 7.93], "Zr93": [1.87, 8.52, 4.87], "Zr97": [9.66, 2.89, 3.42], "Zr100": [0.32, 6.63, 2.03], "Zr106": [10.37, 10.64, 3.37], "Zr107": [8.64, 0.72, 6.29], "Pb110": [9.48, 7.77, 4.66]}}]}